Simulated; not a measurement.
{"formula": "Rb4LiI5", "space_group": "R-3m", "property": "Bader charges", "method": {"name": "r²SCAN+rVV10, with Bader's analysis of the density", "program": "our DFT code", "known_error": "In our tests on over 100 crystals, our DFT code's and VASP's mean charges of an element differed by 0.01 e in the median, and by about 0.3 e at most, in perchlorates, where our DFT code's match a calculation with all the electrons."}, "notes": ["Sites are numbered by element in the order of the structure's list, and are given only where an element's atoms differ by 0.05 e or more.", "A Bader charge is not an oxidation state: in a salt it's usually smaller, and in an alloy it also counts how the atoms share the space.", "Our own script averages the atoms' charges, and gives any maximum of the density on a bond between two like atoms of a non-metal or metalloid to those atoms.", "The values leave out spin–orbit coupling.", "The remaining notes are on the crystal's structure and ground state.", "The gap of a halide in r²SCAN+rVV10 is typically 25 to 35% too narrow, by our tests.", "With spin–orbit coupling a gap in r²SCAN+rVV10 is usually too narrow, so it needn't be nearer the real one than the gap without."], "values": {"mean_charges_e": {"Rb": 0.82, "Li": 0.93, "I": -0.84}, "charges_of_unlike_sites_e": {"I1": -0.82, "I2": -0.82, "I3": -0.87}, "mean_basin_volumes_Å3": {"Rb": 30.1, "Li": 5.1, "I": 61.8}}, "structure": {"cell": {"a": 4.908, "c": 63.019}, "sites": [["Rb", "6c", 0, 0, 0.2022], ["Rb", "6c", 0, 0, 0.3935], ["Li", "3a", 0, 0, 0], ["I", "3b", 0, 0, 0.5], ["I", "6c", 0, 0, 0.0956], ["I", "6c", 0, 0, 0.3089]], "relaxed_in": "r²SCAN+rVV10", "starting_structure": "a calculated one from the Alexandria database"}, "ground_state": {"method": "r²SCAN+rVV10", "program": "our DFT code", "energy_above_hull_meV_per_atom": 42, "magnetic_order": "none"}, "run_times": {"this_property": ["Our DFT code, r²SCAN+rVV10 single point with Bader charges (10 atoms, 121 k-points): 48 s on 4 vCPUs (Intel Xeon)."]}}